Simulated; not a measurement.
{"formula": "Sr4Pd2Ag3", "space_group": "C2/m", "property": "orbital make-up of the electronic states", "method": {"name": "r²SCAN, with Löwdin's projections of the states", "program": "our DFT code", "known_error": "In our tests on 61 crystals, our DFT code and VASP agreed within 0.05 eV on a centre and 1 point on a share nine times in ten, but another choice of orbitals often changes a share by 10 to 60% of itself, and typically moves a centre by 0.1 eV, or by 0.3 for an early metal's d and 0.7 for a metal's p."}, "notes": ["Our DFT code projects the states on free atoms' orbitals, made orthogonal by Löwdin's method, and our own script averages over energy, so counts and shares are approximate.", "A shell's centre is the mean energy of the middle 80% of its filled states, over all its element's atoms, and its marks are the means around their 10% and 90% points. Its count includes its share of the bonds, so a formally empty shell has one too.", "Energies are from the Fermi level, and states are counted down to −12 eV. A shell may have gaps between its marks, so its centre is a mean and needn't be a level. Weight in a distant band can pull a mark far out, and the centre too.", "Densities of states are of both spins, and are converged to about 5%, except beside narrow peaks and in dips. Those at the Fermi level are averaged over about 0.1 eV, so beside a steep edge they take in its tail.", "The rest of the states lies in shells that aren't named, such as most elements' outer s, or in no orbital, as between the atoms. Most metals' empty p shells aren't projected on, so their neighbours' counts and shares take in part of that weight.", "The empty d shell of Sr is projected on for the shares, and not for the counts.", "The d shell of Sr is wide enough to take in part of the neighbours' states, so its weight at the Fermi level can be too high."], "structure": {"cell": {"a": 16.663, "b": 4.35, "c": 7.521, "beta": 110.3}, "sites": [["Sr", "4i", 0.2348, 0, 0.1945], ["Sr", "4i", 0.4361, 0, 0.6525], ["Pd", "4i", 0.3942, 0, 0.0318], ["Ag", "2a", 0, 0, 0], ["Ag", "4i", 0.0968, 0, 0.7277]], "relaxed_in": "r²SCAN", "starting_structure": "a calculated one from the Alexandria database"}, "values": {"filled_shells": {"Pd 4d": {"electrons_per_atom": 9.7, "centre_eV": -2.64, "lower_mark_eV": -3.9, "upper_mark_eV": -2.1}, "Ag 4d": {"electrons_per_atom": 9.9, "centre_eV": -4.84, "lower_mark_eV": -5.4, "upper_mark_eV": -3.9}}, "states_at_the_fermi_level_per_eV_per_atom": 0.5, "mean_states_per_eV_per_atom_in_ranges_from_the_fermi_level": {"−1.5 to 0 eV": 0.39, "−0.3 to 0 eV": 0.45, "0 to 0.3 eV": 0.49, "0 to 1.5 eV": 0.61}, "shares_at_the_fermi_level_percent": {"Sr 4d": 53, "Pd 4d": 5, "Ag 4d": 3, "the rest": 39}, "states_at_the_fermi_level_per_eV_per_atom_of_its_element": {"Sr 4d": 0.59, "Pd 4d": 0.12, "Ag 4d": 0.043}}, "ground_state": {"method": "r²SCAN", "program": "our DFT code", "energy_above_hull_meV_per_atom": 93, "magnetic_order": "none"}, "notes_on_the_results": {"notes": ["Within 1.5 eV of the Fermi level the density of states, per eV and atom and averaged over about 0.1 eV, is highest (0.90) at the upper end of that range. Within 1.5 eV of the Fermi level it is lowest (0.35) at −1.45 eV."]}, "run_times": {"this_property": ["Our DFT code, r²SCAN single point with density of states, 2 runs (9 atoms, 405 k-points, 2,560-point k-mesh for the density of states): 2.0 to 2.1 min each on 16 vCPUs (Intel Xeon).", "Of these, the runs added for the analysis of the shells (methods run: r²SCAN) used 33 vCPU-minutes.", "Of these, the runs added for the analysis of the Fermi level (methods run: r²SCAN) used 33 vCPU-minutes.", "A calculation may also rest on runs that weren't added for it."]}}